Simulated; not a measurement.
{"fragment": "H", "formula": "H", "covered_by": "Ni*, 9 in the cell, or 7.8 a nm²", "face": "NiSi(111)", "about": "Part of a network of reactions for the thermal atomic layer deposition of NiSi on itself. The slab was cut from the crystal at rev-vdW-DF2's lattice (a = 5.156, b = 3.364, c = 5.600 Å), and is 8.2 Å thick, with its lowest 57% of atoms held and Ni and Si outermost. In rev-vdW-DF2 it had the lowest surface energy, by only 1 to 3%, of 39 endings of 9 low-index faces that aren't polar, each in its smallest cell, at chemical potentials midway between those of the film's equilibria with its two neighbouring solids. In rev-vdW-DF2's tests of this slab with Cl, CO and an adatom, a finer k-mesh than the energies' moved an energy of adsorption by up to 0.01 eV (0.8%), a wider cell (where the site was the same) by 0.009 eV (0.7%), and more held layers by 0.03 eV (2.3%), where the percentages are of those energies' mean size.", "method": "Plane-wave PAW DFT in our DFT code. rev-vdW-DF2 made the structures and vibrations, from starts that learned potentials proposed, and r²SCAN+rVV10, optB88-vdW and RPBE are single points on those structures. optB88-vdW is close kin to rev-vdW-DF2, so their agreement shows little. RPBE has no dispersion, so it binds large fragments too weakly, to the slab and to each other. A star marks what is adsorbed. Energies are electronic, with no zero-point energy unless they say so. PET-MAD ran with D3 dispersion. The slab is Ni42Si48, with its lowest 51 atoms held, in a cell of 1.16 nm² by 22.5 Å, with a dipole correction. Its k-mesh is 2×2 shifted for structures and 3×3 shifted for energies, which are extrapolated from a Gaussian smearing of 0.2 eV. Each energy had a search for lower electronic states. rev-vdW-DF2's also tested for a magnet, and the other methods have spin only where it found one. But r²SCAN+rVV10, which favours magnets, was tried with spin on this layer in any case. In a bond or a structure the slab's atoms are marked (s) and the layer's (l), and z is from the slab's highest atom under the layer alone. Atoms count as bonded within 1.22 times the sum of their covalent radii plus 0.1 Å, and hollows of different stacking aren't told apart. Wavenumbers are with the slab held still, so by the reduced mass the stretch of a bond to one of its atoms is too low, by up to about half where that atom is much the lighter. The layer is held still too, so the stretch of a heavy atom's bond to one of its light atoms can be several times too low. The layer serves as the surface. Its atoms stay near their places in the lowest arrangement found in which all touch the slab, and none of the slab's moves by over about 1.8 Å. Each energy is taken against that layer alone. Whatever the equation names is added to the whole layer. Whether such a layer would form, or last at a process's temperature, isn't tested here.", "the_layer_alone_in_rev-vdW-DF2": {"copies_by_their_bonds": {"Ni to 1 Ni and 3 Si": 6, "Ni to 2 Ni and 3 Si": 3}, "contacts_of_bonding_length_between_copies": {"Ni–Ni": 9}}, "known_errors": ["Against 9 binding energies of H, O and small molecules on Ru, Rh and Ir, derived from measurements, the mean absolute error was 0.33 eV (29% of the mean size) in rev-vdW-DF2, 0.49 (43%) in r²SCAN+rVV10, 0.33 (29%) in optB88-vdW and 0.29 (25%) in RPBE. In rev-vdW-DF2, all of them were too strong. RPBE's error is mostly that of NH₃ and two alkanes, which it binds too weakly or not at all. In rev-vdW-DF2, 7 differences between them of over 0.2 eV (0.61 on average) were 25% off, and 100% had the right sign. So rev-vdW-DF2 missed our pass mark (0.2 eV and 25%, with differences under 50% off and 85% right in sign). Trends between faces are barely tested. No measured case had a halogen, a precursor or a large ligand, or was on Mo or a compound.", "That check is of clean faces. Among spectators only two values were checked, water's binding among O on Ru and CO's barrier to burning among O on Rh (with 0.44 of a layer, against the measured 0.5), and the mean absolute error was 0.18 eV (20% of the mean size) in rev-vdW-DF2, 0.33 (37%) in r²SCAN+rVV10, 0.18 (21%) in optB88-vdW and 0.27 (30%) in RPBE. These are too few for a pass.", "A lower arrangement may exist. A fragment that is no step's reactant has seldom had such a start.", "Of 161 random states and tops on covered faces, a search twice as long from another seed found one lower by over 0.1 eV for 29 (18%), by 1.12 eV at most, and only a higher one for 25. It found one for 1 of the 2 that had none.", "In 14 random cases with no spin in the narrower cells, VASP's r²SCAN+rVV10 gave the saddles' heights over their two ends within 0.008 eV of this program's on average (1.0% of their mean size), and 0.04 eV at worst."], "search": "The learned potential PET-MAD relaxed 32 starts. Another learned potential relaxed the lowest again, with more starts. DFT relaxed 3 of the proposed structures.", "reaction": "0.5 H2(g) → H*", "its_energy_eV": {"covered": {"rev-vdW-DF2": -0.64, "r²SCAN+rVV10": -0.8, "optB88-vdW": -0.61, "RPBE": -0.51, "range": "0.29 eV, 45% of their mean size (0.19 eV without RPBE)", "signs": "agree"}, "clean": {"rev-vdW-DF2": -0.61, "r²SCAN+rVV10": -0.74, "optB88-vdW": -0.61, "RPBE": -0.53}}, "rise_from_the_clean_face_eV": {"rev-vdW-DF2": -0.03, "r²SCAN+rVV10": -0.05, "optB88-vdW": 0.01, "RPBE": 0.02, "range": "0.07 eV, of values near zero (0.06 eV without RPBE)", "signs": "too near zero to tell"}, "in_rev-vdW-DF2": {"bonded": "H to 2 Ni", "bonded_on_the_clean_face": "H to 1 Si", "bonds_to_the_slab_Å": {"H1–Ni(l)": [1.64, 1.65]}, "bader_charge_e": -0.24, "work_function_eV": {"the_layer_alone": 4.85, "with_it": 4.93}, "wavenumbers_cm-1": "464 1047 1383", "structure_Å": "H1 0.00 0.00 1.83; Ni(l) 0.47 -1.30 0.95; Ni(l) -0.13 0.93 0.47"}, "run_times": ["a search for a fragment's layers with the learned potential PET-MAD (117 atoms): 2,787 s on 16 vCPUs (AMD EPYC).", "anneals by molecular dynamics, and relaxations with a learned potential, and not DFT (99 atoms): 106 s on one shared H100.", "relaxations with a learned potential, and not DFT, 2 runs (99 to 100 atoms): 1 to 2 s each on one shared H100.", "rev-vdW-DF2 relaxation of a slab in our DFT code, 8 runs (99 to 100 atoms): 80 to 370 s each on 16 vCPUs (AMD EPYC, Intel Xeon).", "rev-vdW-DF2 single point on a slab in our DFT code, with a search for lower electronic states, 4 runs (99 to 100 atoms): 46 to 527 s each on 16 vCPUs (AMD EPYC, Intel Xeon).", "a search for a fragment's poses with the learned potential PET-MAD (100 atoms): 72 s on 16 vCPUs (AMD EPYC).", "r²SCAN+rVV10 single point on a slab in our DFT code, with a search for lower electronic states, 4 runs (99 to 100 atoms): 475 to 532 s each on 16 vCPUs (Intel Xeon).", "optB88-vdW single point on a slab in our DFT code, with a search for lower electronic states, 2 runs (99 to 100 atoms): 53 to 56 s each on 16 vCPUs (AMD EPYC, Intel Xeon).", "RPBE single point on a slab in our DFT code, with a search for lower electronic states, 2 runs (99 to 100 atoms): 42 to 140 s each on 16 vCPUs (AMD EPYC, Intel Xeon).", "rev-vdW-DF2 force constants of an adsorbate by finite differences in our DFT code (100 atoms): 94 s on 16 vCPUs (AMD EPYC)."]}